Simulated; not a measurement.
{"formula": "K3GdF6", "space_group": "P2_1/c", "property": "relaxed structure and ground state", "method": {"name": "r²SCAN+D4", "program": "dft", "in_general": "The crystal is relaxed with density functional theory in a plane-wave PAW code, using r²SCAN+D4, with spin. That is r²SCAN, a meta-GGA functional, with the D4 correction for dispersion forces. DFT starts from a learned potential's guess (PET-MAD or PET-OMat) where that lies near the starting structure, and from the starting structure too where the guess goes far. A few collinear magnetic orders are tried wherever a moment survives, and the relaxation keeps the starting symmetry unless such an order lowers it. All this is at 0 K, for perfectly ordered crystals, without zero-point energy, spin–orbit coupling or a Hubbard U. D4 adds an attraction between pairs of atoms, whose strength goes by their elements, their numbers of neighbours and their estimated charges, and a term for triples. For many elements the pairs' strength can change abruptly with the number of neighbours, which put steps of up to 40 meV per atom in the energies of their measured crystals as we scaled the cells. Such steps turned up with Be, Na, Mg, K, Ca, Cr, Mn, Fe, Co, Ni, Rb, Sr, Tc, Ru, Pd, In, Sn, Cs, Ba, Eu, Re, Os, Tl and Pb, though seldom with some of them. Smaller ones, of up to about 7 meV per atom, also turned up with some of the other elements, most often Mo and W."}, "notes": ["The dispersion term of r²SCAN+D4 can change abruptly with an atom's number of neighbours. As we scaled measured crystals' cells, this put steps of up to 12 meV per atom in the energies of some with K. We didn't check this crystal or its elements' references for such a step. One could make its cell and energy wrong."], "caution": "Some of these results are doubtful; see the notes after them.", "values": {"volume_Å3_per_atom": 18.7, "density_g_per_cm3": 3.45, "formation_energy_eV_per_atom": -3.545, "band_gap_eV": 6.32, "least_direct_gap_eV": 6.47, "magnetic_order": "ferromagnetic", "net_spin_moment_μB_per_formula_unit": 7.0, "largest_atomic_spin_moment_μB": 6.83}, "structure": {"cell": {"a": 6.318, "b": 6.601, "c": 10.815, "beta": 123.96}, "sites": [["K", "2a", 0, 0, 0], ["K", "4e", 0.2204, 0.0571, 0.7421], ["Gd", "2d", 0.5, 0, 0.5], ["F", "4e", 0.1639, 0.1799, 0.447], ["F", "4e", 0.2461, 0.7295, 0.4199], ["F", "4e", 0.3991, 0.0675, 0.2721]], "relaxed_in": "r²SCAN+D4", "starting_structure": "a calculated one from the Materials Project", "before_relaxation": {"space_group": "P2_1/c", "cell": {"a": 6.321, "b": 6.611, "c": 10.834, "beta": 124}, "sites": [["K", "2a", 0, 0, 0], ["K", "4e", 0.2217, 0.0571, 0.7424], ["Gd", "2d", 0.5, 0, 0.5], ["F", "4e", 0.1635, 0.1791, 0.448], ["F", "4e", 0.2471, 0.7288, 0.4207], ["F", "4e", 0.3966, 0.0674, 0.2717]]}}, "notes_on_the_results": {"notes": ["Relaxed K₃GdF₆: space group P2_1/c, 20 atoms in the primitive cell, 18.70 Å³ per atom, 3.45 g/cm³", "Neighbours: K1 has 6 F (2 at 2.55, 2 at 2.63 and 2 at 2.64 Å) [KF₆ octahedron, angles 82 to 98°]. K2 has 7 F at 2.63 to 3.11 Å [1 more F at 3.50 Å]. Gd has 6 F (2 at 2.21, 2 at 2.22 and 2 at 2.23 Å) [GdF₆ octahedron]. F1 has 1 Gd at 2.21 Å and 4 K (2 at 2.55 to 2.64 and 2 at 2.99 to 3.11 Å). F2 has 1 Gd at 2.23 Å and 3 K (2 at 2.64 and 1 at 2.82 Å). F3 has 1 Gd at 2.22 Å and 3 K (2 at 2.63 and 1 at 2.67 Å). The shortest K–K distance is 3.64 Å and K–Gd 3.73 Å.", "Formation energy: −3.545 eV per atom, from bcc K (space group Im-3m), ferromagnetic hcp Gd (space group P6_3/mmc) and F₂ molecules.", "Magnetism: undecided, since the lowest states are too close to rank with confidence. One has opposed spins and no net moment, and the results here are for another, which is ferromagnetic, with a net moment of 7.00 μB per formula unit (μ₀M = 0.436 T). The moments within atomic spheres, whose radii are about 0.4 of each atom's shortest bond and so grow with it, are Gd 6.83 μB.", "This is the lowest state found from eight collinear starts. With the full k-points, and relaxed only where that promised a gain, the best other state, in which the share of Gd–Gd pairs that are opposed is none at 6.32 Å, half at 6.33 Å and none at 6.60 Å, lies within 0.1 meV per Gd of it.", "Band gap (r²SCAN+D4): 6.32 eV, from the top of the valence bands at Γ in the majority spin to the bottom of the conduction bands at the zone-boundary point k = (0.5, 0, 0) in the other. The least direct gap within one spin is 6.47 eV, at Γ. Here k is in the reciprocal axes of the conventional cell."]}, "run_times": {"this_calculation": ["r²SCAN+D4 single point, 5 runs (20 atoms, 24 k-points, spin-polarised): from 21 s (light settings) to 44 s on 4 vCPUs, summing to 2.8 min.", "r²SCAN+D4 single point, 11 runs (spin-polarised): from 8 s (40 atoms, 12 k-points, light settings) to 75 s (40 atoms, 60 k-points) on 16 vCPUs, summing to 3.7 min.", "r²SCAN+D4 relaxation (20 atoms, 24 k-points, spin-polarised, 6 steps): 19 s on 16 vCPUs (Intel Xeon).", "r²SCAN+D4 single point with band energies, 2 runs (20 atoms, 120 k-points, spin-polarised): 22 s (bands at 86 k-points) and 35 s (bands at 34 k-points) on 16 vCPUs (AMD EPYC).", "Together these used 90 vCPU-minutes."]}}